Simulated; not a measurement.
{"conductor": "MoP (WC type)", "space_group": "P-6m2 (187)", "shape": "a free-standing wire along [2-1-10]", "atoms_in_the_bare_cut's_repeat": "Mo6P6", "nominal_diameter_nm_at_r²SCAN's_lattice": 0.83, "series": ["The wires of MoP (WC type) along [2-1-10]", "Conductors' bare wires of about 0.8 nm in diameter"], "about": "The ballistic conductance counts the channels that are open along the current, with the atoms at rest. It's the most that this perfect periodic structure could pass, with ideal contacts, and isn't a resistivity: a real line conducts far less once it's longer than a mean free path, and roughness can scatter its surface's states most.", "method": "Plane-wave PAW DFT in VASP, in r²SCAN, PBEsol and RPBE, at 450 eV, with the datasets P and Mo_pv, about 11 Å of vacuum and no dipole correction. The structure is r²SCAN's, and in PBEsol and RPBE it's scaled evenly to that method's own bulk volume, without being relaxed again. The self-consistent run, which gives the work function, has a Gaussian smearing of 0.06 eV, and k-points that span 60 Å or more. In its fixed potential we took the bands and their slopes at 80 k-points in r²SCAN, on a mesh that is 4 times as fine near the Fermi level. Our own script then continued each level linearly across its cell of that mesh, found the chemical potential at 300 K, and averaged the number of open channels over the electrons' energies. The bulk's values are calculated likewise, along the same direction. The nominal diameter and cross-section are those of a cylinder that holds the conductor's atoms at the bulk's mean volume for an atom. The excess energy is at 0 K, over as much of the bulk crystal as its atoms make. 1 fΩ m² is 10⁻¹⁵ Ω m², and one quantum is 77.5 µS.", "structure_found_by": "Of the round cuts of about this diameter through the crystal, we took the one that breaks the fewest bonds for its girth and keeps near the formula, by a count of bonds and not by DFT. It keeps r²SCAN's bulk lattice along its axis, in the shortest repeat. PBEsol relaxed all its atoms, both as cut and from a shaken start with no symmetry. The shaken one ended no lower, to within 5 meV, so r²SCAN then relaxed the other. Longer repeats and other packings weren't searched, so it needn't be the lowest form, and a real wire might reconstruct or break up. r²SCAN's relaxation has 0.1 eV of smearing, and k-points that span 40 Å or more. With those it also tried a start with parallel moments and one with mixed signs, and larger moments where a start didn't settle. The cell is 0.063 eV lower with moments, so it was relaxed again with them, and the other methods start from those. Each method's final run also started from larger moments, whose state is taken, with no further relaxation, if it's over 3 meV lower. r²SCAN was also searched again with its final run's settings, from parallel and mixed moments, and the lowest settled state is taken if it's over 3 meV lower, in that method alone and with no further relaxation. Another magnetic order may be lower still.", "tests": "Our sums gave free electrons' exact conductance within 1% in one, two and three dimensions, but they can miscount at a node or a small gap, usually upwards, unless the mesh there is very fine. Several metals' bulk conductances are within about 1% of those that a second code, our DFT code, gave by another method, and CoSi's and CuAl2's within 3%. A finer mesh moved most tested bulks' by at most about 1%. In six wires, of Cu, Ru, Mo, NiAl, CoSi and NbAs, a cutoff of 600 eV, 5 Å more vacuum or denser k-points in the self-consistent run moved r²SCAN's conductance by at most 1.3%, its excess energy by 0.2% and its work function by 0.09 eV (2%). Two other settings matter more. ", "lab_check": "The conductance hasn't been checked against measurements. The work functions missed our check, on 24 clean faces of ten elements, in films of 1.5 nm or more, against Derry, Kern and Worth's recommended values (as arXiv:1902.07811 quotes them). On average r²SCAN's were 0.28 eV (5.9%) off, PBEsol's 0.20 eV (4.2%) and RPBE's 0.41 eV (8.7%), mostly too low, where our mark was 5%. Their changes between faces were 38 to 43% off, against a mark of 35%, though about 89% had the right sign.", "doubts": ["Some of these results are doubtful; see the notes after them."], "results": {"r²SCAN": {"ballistic_conductance_along": {"[2-1-10]": {"in_quanta_of_2e2_over_h": 3.49, "per_area_of_the_cross_section_per_fOhm_m2": 0.506, "the_bulk's_per_fOhm_m2": 0.6, "over_the_bulk's": 0.844, "quanta_with_the_chemical_potential_shifted_by_eV": {"-0.2": 4.8, "-0.1": 3.2, "+0.1": 4.12, "+0.2": 3.77}, "percent_in_the_up_spin": 53, "conductivity_over_the_bulk's_if_all_states_had_one_lifetime": 0.537}}, "density_of_states_at_the_chemical_potential_per_eV_and_atom_of_the_conductor": 0.491, "the_bulk's_density_of_states": 0.369, "work_function_eV": 4.2, "excess_energy_eV_per_atom": 1.051, "excess_energy_per_nominal_surface_J_m2": 2.41, "moments_in_the_atoms'_spheres_muB": {"least": -0.09, "most": 0.89, "sum": 0.67}}, "PBEsol": {"lengths_scaled_by": 0.993, "ballistic_conductance_along": {"[2-1-10]": {"in_quanta_of_2e2_over_h": 4.39, "per_area_of_the_cross_section_per_fOhm_m2": 0.644, "the_bulk's_per_fOhm_m2": 0.628, "over_the_bulk's": 1.03, "quanta_with_the_chemical_potential_shifted_by_eV": {"-0.2": 5.01, "-0.1": 4.25, "+0.1": 4.44, "+0.2": 5.13}, "percent_in_the_up_spin": 53, "conductivity_over_the_bulk's_if_all_states_had_one_lifetime": 0.555}}, "density_of_states_at_the_chemical_potential_per_eV_and_atom_of_the_conductor": 0.718, "the_bulk's_density_of_states": 0.384, "work_function_eV": 4.22, "excess_energy_eV_per_atom": 1.126, "excess_energy_per_nominal_surface_J_m2": 2.62, "moments_in_the_atoms'_spheres_muB": {"least": -0.02, "most": 0.23, "sum": 0.23}}, "RPBE": {"lengths_scaled_by": 1.0061, "ballistic_conductance_along": {"[2-1-10]": {"in_quanta_of_2e2_over_h": 4.16, "per_area_of_the_cross_section_per_fOhm_m2": 0.596, "the_bulk's_per_fOhm_m2": 0.604, "over_the_bulk's": 0.986, "quanta_with_the_chemical_potential_shifted_by_eV": {"-0.2": 4.69, "-0.1": 4.47, "+0.1": 3.88, "+0.2": 4.36}, "percent_in_the_up_spin": 57, "conductivity_over_the_bulk's_if_all_states_had_one_lifetime": 0.567}}, "density_of_states_at_the_chemical_potential_per_eV_and_atom_of_the_conductor": 0.718, "the_bulk's_density_of_states": 0.408, "work_function_eV": 4.06, "excess_energy_eV_per_atom": 0.9, "excess_energy_per_nominal_surface_J_m2": 2.04, "moments_in_the_atoms'_spheres_muB": {"least": -0.03, "most": 0.55, "sum": 0.54}}, "PBEsol+SOC": {"no_result": "It's magnetic in PBEsol, and we added spin–orbit coupling only where there are no moments."}}, "agreement_on_the_conductance_per_area": {"[2-1-10]": {"range_across_methods_as_percent_of_their_mean": 24, "it_is": "within 3% of the bulk's in at least one method"}}, "inside_the_wire": {"about": "In r²SCAN. The shares of the conductance along [2-1-10] weigh each state by its projections on the atoms' spheres, which favour d orbitals.", "a_bond_joins_atoms_of_the_ideal_cut_within_A": 2.94, "percent_of_the_bulk's_bonds_lost": 28, "mean_change_in_a_bond's_length_percent": -1.6, "widest_distance_across_between_nuclei_A": 7.8, "percent_of_atoms_that_lost_a_bond": 83, "percent_of_the_conductance_on_those": 91}, "structure_in_r²SCAN": {"repeat_A": [[3.2359, 0.0, 0.0]], "currents'_directions": {"[2-1-10]": [1.0, 0.0, 0.0]}, "atoms_A": [["P", 1.618, 5.506, 8.561], ["Mo", 0.0, 3.942, 7.719], ["Mo", 0.0, 7.137, 7.888], ["P", 1.618, 2.211, 8.883], ["Mo", 1.618, 4.058, 10.405], ["P", 0.0, 5.651, 5.902], ["Mo", 1.618, 7.01, 10.362], ["P", 0.0, 2.289, 5.864], ["Mo", 1.618, 3.983, 5.262], ["P", 0.0, 5.48, 11.379], ["Mo", 0.0, 1.017, 7.756], ["P", 1.618, 8.714, 8.744]], "their_moments_muB": [0.0, -0.02, -0.02, 0.0, -0.09, -0.03, -0.01, -0.02, 0.88, 0.0, -0.07, 0.0]}, "notes_on_the_results": {"doubts": ["It has moments in r²SCAN, unlike the bulk in these runs. r²SCAN tends to overestimate a metal's moments, so they may be too large or spurious.", "The methods differ by over half on the largest moment, which is part of their spread."]}, "run_times": ["r²SCAN relaxation of a bulk crystal, in VASP, 2 runs (2 atoms): 23 to 80 s each on 16 vCPUs (AMD EPYC).", "r²SCAN bands of a bulk crystal, in VASP (2 atoms): 307 s on 16 vCPUs (AMD EPYC).", "PBEsol relaxation of a bulk crystal, in VASP, 2 runs (2 atoms): 12 to 25 s each on 16 vCPUs (AMD EPYC).", "PBEsol bands of a bulk crystal, in VASP (2 atoms): 85 s on 16 vCPUs (Intel Xeon).", "RPBE relaxation of a bulk crystal, in VASP, 2 runs (2 atoms): 9 to 28 s each on 16 vCPUs (AMD EPYC).", "RPBE bands of a bulk crystal, in VASP (2 atoms): 112 s on 16 vCPUs (AMD EPYC).", "PBEsol bands with spin–orbit coupling of a bulk crystal, in VASP (2 atoms): 344 s on 16 vCPUs (AMD EPYC).", "PBEsol relaxation of a wire, in VASP, 2 runs (12 atoms): 199 to 217 s each on 32 vCPUs (AMD EPYC).", "r²SCAN relaxation of a wire, in VASP, 2 runs (12 atoms): 270 to 469 s each on 32 vCPUs (AMD EPYC, Intel Xeon).", "r²SCAN single point of a wire, in VASP, 6 runs (12 atoms): 248 to 1,837 s each on 32 vCPUs (AMD EPYC, Intel Xeon).", "r²SCAN bands of a wire, in VASP (12 atoms): 1,280 s on 32 vCPUs (AMD EPYC).", "r²SCAN single point of a bulk crystal, in VASP (2 atoms): 185 s on 16 vCPUs (AMD EPYC).", "PBEsol bands of a wire, in VASP (12 atoms): 1,107 s on 16 vCPUs (AMD EPYC).", "PBEsol single point of a wire, in VASP (12 atoms): 145 s on 16 vCPUs (AMD EPYC).", "PBEsol single point of a bulk crystal, in VASP (2 atoms): 50 s on 16 vCPUs (AMD EPYC).", "RPBE bands of a wire, in VASP (12 atoms): 607 s on 32 vCPUs (Intel Xeon).", "RPBE single point of a wire, in VASP (12 atoms): 136 s on 32 vCPUs (AMD EPYC).", "RPBE single point of a bulk crystal, in VASP (2 atoms): 75 s on 16 vCPUs (AMD EPYC)."]}